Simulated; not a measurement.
{"material": "amorphous Dy₀.₈Ta₀.₂O₁.₇ on GaN", "family": "amorphous insulators on GaN and silicon carbide", "design": {"channel": "GaN", "host": "Dy", "guest": "Ta", "share": 0.2, "nitrogen": 0}, "what": "one cell of amorphous Dy₀.₈Ta₀.₂O₁.₇", "formula": "Dy29Ta7O61", "method": "Quenched from the melt with the learned potential PET-MAD, which also gave the vibrations, and relaxed with its cell in r²SCAN (our DFT code). The gap with vibrations is from one snapshot, so its difference from the gap at rest is noisy. A gap is at Γ. It passes over one filled level for every 20 anions, and up to as many empty ones that are spread over fewer than ten atoms. The optical permittivity is from r²SCAN in VASP.", "check_against_measurements": {"summary": "Barriers for holes were compared with 18 photoemission values from three groups, mostly of simple oxides on GaN. A change of insulator within one group's values was 0.63 eV off, against 1.03 eV for predicting no change, but among the metal oxides alone it was hardly better than predicting no change. Barriers for electrons failed the same check (1.6 eV off, no better than no change), and oxynitrides, the interface's own dipole and the other properties are unchecked.", "properties": {"barrier for holes": {"bar": "missed, with an error in a change of 0.63 eV, where 0.5 was allowed and predicting no change gives 1.03", "least_change_taken_as_resolved": "0.65 eV"}}, "failed": {"barrier for electrons": "an error in a change of 1.63 eV, against a bar of 0.50 and 1.60 for predicting no change"}}, "known_limit": "Against 12 measured cases on GaN and SiC, ten of this method's conduction edges were within about 0.8 eV, as often high as low. MgO's was about 3 eV too low, and that of an oxide of Al and Ti 1.5 eV too high. So a change in the barrier for electrons between insulators was no better than predicting none. Where our DFT code holds a lanthanide's 4f shell in the core, it uses pslibrary's PAW files with an added f projector. That projector was set by agreement with VASP, so a repeat in VASP isn't wholly independent.", "caveats": ["The learned potential treated Dy as Y. DFT has Dy with its 4f shell in the core, so the edges leave out any 4f levels.", "By our own rule, a cell is partly crystallised if its cations' strongest Bragg peak is over half a perfect crystal's. Glassy ones have 0.15 to 0.4 of it, and some lie between.", "The hybrid's gaps of these glasses can miss those of real films by about 2 eV either way. Silica's is 9.9 eV against a measured 8.9 (Afanas'ev and Stesmans, 2000), and MgO's barriers on GaN are 2.3 eV for holes and 0.1 for electrons, against a measured 1.2 and 2.8 (Supardan and colleagues, 2019)."], "quench_ps": 14.1, "partly_crystallised": true, "density_g_cm3": 8.009, "optical_permittivity_zz": 3.762, "gap_ev": {"r2scan": 3.822, "hse06": 4.85, "dielectric_dependent_pbe0": 5.731, "dielectric_dependent_pbe0_with_vibrations": 5.621}, "cations": {"Dy": {"anions_around": 6.414, "median_bond_angstrom": 2.302}, "Ta": {"anions_around": 5.714, "median_bond_angstrom": 1.973}}, "largest_force_left_ev_angstrom": 0.015, "structure_from_learned_potential": {"lattice_angstrom": [[11.312, 0.0, 0.0], [0.0, 11.312, 0.0], [0.0, 0.0, 11.312]], "sites_fractional": [["O", 0.1006, 0.6539, 0.9407], ["Dy", 0.4546, 0.8437, 0.643], ["Dy", 0.1742, 0.4715, 0.3758], ["Dy", 0.5882, 0.416, 0.7381], ["O", 0.6089, 0.4896, 0.3311], ["O", 0.0014, 0.0978, 0.6286], ["O", 0.8127, 0.2235, 0.5337], ["Dy", 0.0705, 0.4423, 0.0334], ["O", 0.9513, 0.3392, 0.6978], ["Dy", 0.6309, 0.8425, 0.376], ["O", 0.7171, 0.479, 0.1341], ["Ta", 0.2575, 0.6282, 0.8467], ["Dy", 0.3244, 0.6259, 0.1875], ["O", 0.9086, 0.0353, 0.1261], ["O", 0.4988, 0.6986, 0.2811], ["O", 0.094, 0.2566, 0.0491], ["O", 0.7789, 0.0294, 0.6693], ["Dy", 0.9265, 0.6889, 0.3711], ["O", 0.0656, 0.6025, 0.4719], ["O", 0.4208, 0.5744, 0.8393], ["O", 0.1788, 0.796, 0.1616], ["Dy", 0.7573, 0.265, 0.9533], ["O", 0.9541, 0.0699, 0.3706], ["Dy", 0.9019, 0.9483, 0.5217], ["O", 0.6752, 0.5909, 0.7691], ["Dy", 0.4111, 0.4046, 0.9555], ["Dy", 0.0671, 0.965, 0.2544], ["O", 0.0391, 0.5858, 0.1831], ["O", 0.8159, 0.7736, 0.5132], ["Ta", 0.6271, 0.6055, 0.2008], ["O", 0.3145, 0.7928, 0.8129], ["O", 0.2291, 0.4677, 0.9153], ["O", 0.4781, 0.5151, 0.1224], ["O", 0.7423, 0.7016, 0.2781], ["Dy", 0.3186, 0.3175, 0.6034], ["Dy", 0.0113, 0.5096, 0.6312], ["O", 0.657, 0.2388, 0.3528], ["O", 0.3552, 0.429, 0.4537], ["O", 0.6002, 0.727, 0.5459], ["Dy", 0.575, 0.3398, 0.2036], ["O", 0.8956, 0.1534, 0.8602], ["O", 0.1558, 0.624, 0.7095], ["O", 0.6362, 0.4932, 0.5657], ["Dy", 0.7972, 0.8653, 0.0737], ["Dy", 0.7843, 0.1052, 0.2669], ["Dy", 0.5401, 0.0637, 0.0784], ["Dy", 0.239, 0.2247, 0.1676], ["O", 0.1769, 0.033, 0.8398], ["O", 0.7126, 0.2625, 0.748], ["Dy", 0.0316, 0.0864, 0.9837], ["O", 0.0465, 0.8768, 0.6724], ["O", 0.0496, 0.8471, 0.4175], ["O", 0.2729, 0.6402, 0.3683], ["O", 0.4279, 0.2363, 0.1024], ["O", 0.6624, 0.9567, 0.1904], ["Dy", 0.3344, 0.0637, 0.4601], ["Dy", 0.6231, 0.1167, 0.5295], ["Ta", 0.0403, 0.7258, 0.0923], ["O", 0.8442, 0.5467, 0.5103], ["O", 0.806, 0.8887, 0.8727], ["O", 0.2161, 0.1466, 0.5964], ["O", 0.1384, 0.3761, 0.5444], ["O", 0.1961, 0.1431, 0.3405], ["Dy", 0.9652, 0.7775, 0.8247], ["Ta", 0.8642, 0.2038, 0.6986], ["Dy", 0.1903, 0.7381, 0.5293], ["O", 0.6856, 0.2048, 0.1203], ["O", 0.2671, 0.9256, 0.5914], ["O", 0.8867, 0.699, 0.0016], ["O", 0.3178, 0.6943, 0.0088], ["O", 0.8829, 0.6435, 0.7156], ["O", 0.1903, 0.0411, 0.1074], ["O", 0.9403, 0.8124, 0.203], ["O", 0.6469, 0.0753, 0.9211], ["O", 0.4431, 0.9152, 0.0131], ["O", 0.5492, 0.0227, 0.6877], ["Dy", 0.7619, 0.5556, 0.9497], ["Dy", 0.496, 0.7397, 0.9334], ["Dy", 0.04, 0.2212, 0.4638], ["Ta", 0.675, 0.9745, 0.7927], ["O", 0.2295, 0.4293, 0.1853], ["O", 0.0445, 0.8782, 0.981], ["O", 0.4888, 0.9476, 0.4588], ["O", 0.6147, 0.4002, 0.9296], ["O", 0.6464, 0.7001, 0.0502], ["O", 0.9533, 0.3573, 0.3652], ["Dy", 0.7687, 0.3862, 0.427], ["Dy", 0.2537, 0.8922, 0.9908], ["O", 0.7339, 0.9956, 0.4238], ["Dy", 0.4625, 0.5852, 0.456], ["O", 0.8888, 0.4146, 0.96], ["Ta", 0.7351, 0.636, 0.6109], ["Ta", 0.1487, 0.0138, 0.681], ["O", 0.4159, 0.3424, 0.7679], ["O", 0.3664, 0.6898, 0.5826], ["O", 0.4469, 0.1979, 0.516], ["O", 0.5892, 0.8284, 0.7919]]}, "structure_after_r2scan": {"lattice_angstrom": [[11.236, 0.077, -0.187], [0.077, 11.344, 0.094], [-0.187, 0.094, 11.318]], "sites_fractional": [["O", 0.1005, 0.6615, 0.9344], ["Dy", 0.4571, 0.8447, 0.6362], ["Dy", 0.1785, 0.4714, 0.3751], ["Dy", 0.5832, 0.4249, 0.7415], ["O", 0.6095, 0.49, 0.3303], ["O", 0.0002, 0.0957, 0.6311], ["O", 0.8023, 0.216, 0.5332], ["Dy", 0.0737, 0.4407, 0.0335], ["O", 0.9539, 0.3333, 0.6828], ["Dy", 0.6281, 0.8436, 0.3731], ["O", 0.7205, 0.4825, 0.1377], ["Ta", 0.2565, 0.6318, 0.8469], ["Dy", 0.3207, 0.6203, 0.185], ["O", 0.9122, 0.0336, 0.1299], ["O", 0.4954, 0.6979, 0.2774], ["O", 0.0968, 0.2545, 0.0501], ["O", 0.7769, 0.0292, 0.6729], ["Dy", 0.9232, 0.694, 0.3753], ["O", 0.0663, 0.5995, 0.4686], ["O", 0.4207, 0.5742, 0.8426], ["O", 0.187, 0.7952, 0.1623], ["Dy", 0.7607, 0.266, 0.9516], ["O", 0.9527, 0.0671, 0.3749], ["Dy", 0.9011, 0.9489, 0.5244], ["O", 0.6766, 0.5957, 0.7697], ["Dy", 0.4101, 0.4019, 0.9555], ["Dy", 0.0661, 0.9662, 0.2581], ["O", 0.0627, 0.5826, 0.1773], ["O", 0.8155, 0.7743, 0.5135], ["Ta", 0.6249, 0.607, 0.2004], ["O", 0.3108, 0.7933, 0.8108], ["O", 0.2286, 0.471, 0.921], ["O", 0.4796, 0.5178, 0.1178], ["O", 0.7405, 0.7076, 0.2752], ["Dy", 0.3193, 0.3123, 0.6045], ["Dy", 0.0134, 0.5076, 0.6271], ["O", 0.6511, 0.2372, 0.3483], ["O", 0.3572, 0.432, 0.4629], ["O", 0.601, 0.7295, 0.5427], ["Dy", 0.5802, 0.3422, 0.1957], ["O", 0.8967, 0.1546, 0.8602], ["O", 0.1611, 0.6184, 0.7038], ["O", 0.636, 0.4954, 0.5678], ["Dy", 0.7949, 0.8602, 0.0797], ["Dy", 0.7838, 0.1061, 0.2683], ["Dy", 0.5412, 0.0681, 0.0726], ["Dy", 0.2431, 0.2213, 0.1708], ["O", 0.1784, 0.0314, 0.844], ["O", 0.7153, 0.2746, 0.7482], ["Dy", 0.0332, 0.0833, 0.9869], ["O", 0.044, 0.8764, 0.6788], ["O", 0.0467, 0.8457, 0.4216], ["O", 0.2748, 0.6389, 0.3688], ["O", 0.4297, 0.2378, 0.0993], ["O", 0.6631, 0.9599, 0.1897], ["Dy", 0.3258, 0.0612, 0.4614], ["Dy", 0.6185, 0.1154, 0.5213], ["Ta", 0.0471, 0.7273, 0.0923], ["O", 0.8435, 0.5471, 0.5095], ["O", 0.8008, 0.8901, 0.8808], ["O", 0.2152, 0.1427, 0.5997], ["O", 0.1393, 0.374, 0.5397], ["O", 0.1873, 0.1433, 0.3412], ["Dy", 0.9577, 0.78, 0.8282], ["Ta", 0.8609, 0.2037, 0.6978], ["Dy", 0.1922, 0.733, 0.5302], ["O", 0.6891, 0.206, 0.1166], ["O", 0.2639, 0.9216, 0.5916], ["O", 0.8887, 0.6969, 0.0048], ["O", 0.3207, 0.6982, 0.0088], ["O", 0.8868, 0.6424, 0.714], ["O", 0.1943, 0.0379, 0.113], ["O", 0.947, 0.8074, 0.2037], ["O", 0.6436, 0.0832, 0.916], ["O", 0.4484, 0.9167, 0.0075], ["O", 0.5441, 0.0279, 0.6831], ["Dy", 0.7616, 0.5562, 0.9544], ["Dy", 0.4954, 0.7411, 0.9303], ["Dy", 0.037, 0.2202, 0.4673], ["Ta", 0.67, 0.9789, 0.7926], ["O", 0.2376, 0.4206, 0.1904], ["O", 0.0445, 0.8788, 0.9836], ["O", 0.4854, 0.9472, 0.4557], ["O", 0.6163, 0.4024, 0.9328], ["O", 0.648, 0.7022, 0.0499], ["O", 0.939, 0.3511, 0.3665], ["Dy", 0.7627, 0.3848, 0.4317], ["Dy", 0.2573, 0.893, 0.9935], ["O", 0.7311, 0.9945, 0.4225], ["Dy", 0.4633, 0.5865, 0.4549], ["O", 0.8902, 0.4147, 0.9601], ["Ta", 0.7367, 0.6353, 0.6105], ["Ta", 0.1488, 0.0094, 0.6851], ["O", 0.4153, 0.3419, 0.7706], ["O", 0.3721, 0.6879, 0.584], ["O", 0.4396, 0.1958, 0.5093], ["O", 0.5869, 0.8322, 0.7898]]}, "run_times": ["r²SCAN and HSE06 on the channel's crystal in our DFT code (4 atoms): 11 s on 16 vCPUs (Intel Xeon).", "melt, quench and vibrations of the glass with PET-MAD, 6 runs (97 atoms): 867 to 1,412 s each on 4 vCPUs (Intel Xeon).", "r²SCAN relaxation of the glass in our DFT code, 6 runs (97 atoms): 192 to 1,013 s each on 16 vCPUs (Intel Xeon).", "levels of the glass in our DFT code, once with HSE06 and twice with dielectric-dependent PBE0, 6 runs (97 atoms): 287 to 488 s each on 16 vCPUs (Intel Xeon).", "melt and quench of the insulator on the channel with PET-MAD, 10 runs (285 atoms): 912 to 1,509 s each on 16 vCPUs (AMD EPYC, Intel Xeon).", "r²SCAN relaxation of the stack in our DFT code, 10 runs (375 atoms): 426 to 1,205 s each on 16 vCPUs (Intel Xeon)."]}